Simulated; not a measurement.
{"formula": "TiRh2Ir", "space_group": "P4/mmm", "property": "Bader charges", "method": {"name": "r²SCAN, with Bader's analysis of the density", "program": "our DFT code", "known_error": "In our tests on over 100 crystals, our DFT code's and VASP's mean charges of an element differed by 0.01 e in the median, and by about 0.3 e at most, in perchlorates, where our DFT code's match a calculation with all the electrons."}, "notes": ["A Bader charge is not an oxidation state: in a salt it's usually smaller, and in an alloy it also counts how the atoms share the space.", "Our own script averages the atoms' charges, and gives any maximum of the density on a bond between two like atoms of a non-metal or metalloid to those atoms.", "Electrons between the atoms, as in an electride, count as an atom's unless the density has a maximum there.", "The values leave out spin–orbit coupling."], "structure": {"cell": {"a": 3.823, "c": 3.845}, "sites": [["Ti", "1a", 0, 0, 0], ["Rh", "2e", 0, 0.5, 0.5], ["Ir", "1c", 0.5, 0.5, 0]], "relaxed_in": "r²SCAN", "starting_structure": "a calculated one from the Open Quantum Materials Database"}, "values": {"mean_charges_e": {"Ti": 1.59, "Rh": -0.41, "Ir": -0.76}, "mean_basin_volumes_Å3": {"Ti": 8.7, "Rh": 15.1, "Ir": 17.4}}, "ground_state": {"method": "r²SCAN", "program": "our DFT code", "energy_above_hull_meV_per_atom": 0, "magnetic_order": "none"}, "run_times": {"this_property": ["Our DFT code, r²SCAN single point with Bader charges (4 atoms, 3,456 k-points): 17 s on 4 vCPUs (AMD EPYC)."]}}